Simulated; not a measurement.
{"formula": "BiB3O6", "space_group": "C2", "property": "the elastic constants, and the bulk, shear and Young's moduli, in a hybrid", "method": {"name": "small strains in a hybrid, starting from the crystal as relaxed in B3LYP", "program": "dft", "run_in": "B3LYP", "as_run": ["The DFT code strained the relaxed crystal in B3LYP. Its stresses are corrected for a coarse k-mesh by runs of r²SCAN."], "by_quantity": ["bulk modulus: B3LYP, Hill's mean"], "in_general": "The crystal is strained slightly along each independent direction, in the hybrid that relaxed it and its own magnetic order. Each cell's atoms are relaxed on a coarse k-mesh, and r²SCAN's change of stress on a fine one corrects for that, except in a magnetic or correlated insulator, or where a strain nearly closes r²SCAN's gap. The moduli are Hill's means at 0 K. The DFT code relaxes the crystal and each strained cell's atoms, and gives the stresses. Our own scripts combine them and fit the constants."}, "notes": ["The DFT code strained the relaxed crystal in B3LYP. Its stresses are corrected for a coarse k-mesh by runs of r²SCAN."], "caution": "Some of these results are doubtful; see the notes after them.", "values": {"bulk_modulus_in_GPa": 52, "shear_modulus_in_GPa": 27, "Young's_modulus_in_GPa": 69}, "structure": {"cell": {"a": 6.881, "b": 5.56, "c": 6.683, "beta": 105.1}, "sites": [["Bi", "2a", 0, 0, 0], ["B", "2b", 0, 0.7717, 0.5], ["B", "4c", 0.2507, 0.6004, 0.3066], ["O", "4c", 0.0955, 0.9305, 0.6804], ["O", "4c", 0.1543, 0.6199, 0.4554], ["O", "4c", 0.214, 0.7265, 0.1242]], "relaxed_in": "B3LYP", "starting_structure": "a measured one from the Crystallography Open Database"}, "notes_on_the_results": {"notes": ["Elastic constants in GPa (atoms relaxed under strains of about 1%, x along a and y in the plane of a and b): C₁₁ = 169, C₁₂ = 71.2, C₁₃ = 60.9, C₂₂ = 53.8, C₂₃ = 13.4, C₃₃ = 123, C₄₄ = 8.8, C₅₅ = 64.4, C₆₆ = 69.0, C₁₅ = −51.1, C₂₅ = −0.9, C₃₅ = −61.7, C₄₆ = −8.6.", "A polycrystal, by Hill's mean: bulk modulus 52.0 GPa, shear modulus 27.1 GPa, Young's modulus 69.4 GPa, Poisson's ratio 0.28. The crystal is so anisotropic that the mean is only a rough guide, since Reuss's and Voigt's bounds put the bulk modulus between 33.3 and 70.8 GPa and the shear modulus between 12.5 and 41.8 GPa.", "Held at the hybrid's lattice and not its own, and with its atoms relaxed, r²SCAN gives a bulk modulus of 46.3 GPa and a shear modulus of 25.9 GPa."]}, "run_times": {"this_calculation": ["r²SCAN relaxation in a fixed cell for the elastic constants, 9 runs (10 atoms, 192 k-points): from 8 s to 36 s (both of those: 6 steps) on 16 vCPUs, summing to 2.9 min.", "B3LYP relaxation in a fixed cell for the elastic constants, 8 runs (10 atoms, 30 k-points): from 7 s to 12 s (both of those: 4 steps) on 16 vCPUs, summing to 78 s.", "r²SCAN single point for the elastic constants, 16 runs (10 atoms): from 4 s (30 k-points) to 16 s (192 k-points) on 4 vCPUs (AMD EPYC), summing to 2.2 min.", "Together these used 75 vCPU-minutes."]}}